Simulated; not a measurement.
{"formula": "PdPtCuIn", "space_group": "I-4m2", "property": "electric field gradients and quadrupole couplings", "method": {"name": "r²SCAN", "program": "our DFT code", "known_error": "These runs use's own PAW data, which differ from the ground state's."}, "notes": ["The gradients are for atoms at rest. Vzz is the tensor's principal value of largest size. A coupling is the size of eQVzz/h, for the isotope's tabulated quadrupole moment Q (Stone, IAEA, INDC(NDS)-0833, 2021).", "Spin–orbit coupling is left out, which can move the gradients at and beside Pt and In. In our tests it moved some heavy elements' by next to nothing, and Bi's in Bi₂Se₃ by over half.", "We haven't compared a gradient at Pt with measurement, so the known error doesn't cover it."], "caution": "Some of these results are doubtful; see the notes after them.", "structure": {"cell": {"a": 4.099, "c": 7.293}, "sites": [["Pd", "2a", 0, 0, 0], ["Pt", "2b", 0, 0, 0.5], ["Cu", "2c", 0, 0.5, 0.25], ["In", "2d", 0, 0.5, 0.75]], "relaxed_in": "r²SCAN", "starting_structure": "a calculated one from the Open Quantum Materials Database"}, "values": {"sites": {"Pd": {"Vzz_1e21_V_per_m2": 6.17, "asymmetry": 0.0, "isotope": "105Pd", "quadrupole_coupling_size_MHz": 98.5, "highest_NQR_line_MHz": 29.5}, "Pt": {"Vzz_1e21_V_per_m2": 14.0, "asymmetry": 0.0, "Vzz_axis": "along c"}, "Cu": {"Vzz_1e21_V_per_m2": -2.12, "asymmetry": 0.0, "isotope": "63Cu", "quadrupole_coupling_size_MHz": 11.3, "highest_NQR_line_MHz": 5.63}, "In": {"Vzz_1e21_V_per_m2": -4.86, "asymmetry": 0.0, "isotope": "115In", "quadrupole_coupling_size_MHz": 90.7, "highest_NQR_line_MHz": 15.1}}}, "ground_state": {"method": "r²SCAN", "program": "our DFT code", "energy_above_hull_meV_per_atom": 0, "magnetic_order": "none"}, "notes_on_the_results": {"notes": ["By Löwdin's projections in our DFT code, Pt's d orbitals hold 9.18 electrons, and dxy + dx²−y² − (dxz + dyz)/2 − dz² is +0.02, with z along the axis of Vzz. These counts move charge from anions to cations, so they compare only between sites with like neighbours, and to about 0.03 electron. A positive imbalance makes Vzz more positive, but uneven p orbitals, which aren't counted, often outweigh it.", "The gradient at Pd and Pt is what is left of large parts that cancel. In our repeats of gradients over 0.3 × 10²¹ V/m² that passed our other checks, our DFT code's and VASP's sizes differed by over a quarter at 3 of 36 sites of Pd.", "At Pd, Cu and In, a coarser mesh of k-points may change the gradient by up to a quarter, or by 0.04 × 10²¹ V/m² where it is small."]}, "run_times": {"this_property": ["Our DFT code, r²SCAN single point with electric field gradients (4 atoms, 18,000 k-points): 86 s on 4 vCPUs (Intel Xeon).", "Our DFT code, r²SCAN single point with electric field gradients on a coarser k-mesh as a check (4 atoms, 6,400 k-points): 62 s on 4 vCPUs (Intel Xeon).", "Our DFT code, r²SCAN single point (4 atoms, 3,456 k-points): 26 s on 4 vCPUs (AMD EPYC).", "Together these used 12 vCPU-minutes."]}}